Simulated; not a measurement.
{"formula": "KSbF6", "space_group": "P4_2/mcm", "property": "refractive index and optical absorption", "method": {"name": "r²SCAN by independent particles, moved to HSE06's gap, without excitons, local fields, phonons or spin–orbit coupling", "program": "dft", "known_error": "In our tests on 54 crystals with direct gaps over 1.2 eV, it missed the refractive index measured below the gap by 3% on average, while Abbe numbers were about a quarter too high, and absorption near the edge was often only half the measured."}, "notes": ["If p, d or f levels of Sb form a band edge, spin–orbit coupling mixes them, which can brighten a weak or forbidden transition, though not one that parity forbids, and can shrink the spread between polarisations.", "The onsets rest on HSE06's gap, which is too narrow in such halides, and leave out excitons, which lower a real edge and so take back part of that error. In our tests on five, that gap lay from 1.5 eV under the measured edge of absorption to 0.3 above it.", "The remaining notes are on the crystal's structure and ground state.", "The gap of a halide in r²SCAN is typically 25 to 35% too narrow, by our tests."], "values": {"refractive_index_at_long_wavelengths": 1.39, "electronic_permittivity": 1.93, "refractive_index_at_589_nm": 1.39, "refractive_index_at_589_nm_by_polarisation": {"across c": 1.4, "along c": 1.39}, "birefringence_at_long_wavelengths": 0.002, "birefringence_at_589_nm": 0.002, "abbe_number": 93, "onset_of_direct_absorption_at_1_per_μm_eV": 8.03, "onset_above_band_gap_eV": 0.32, "onset_of_direct_absorption_at_10_per_μm_eV": 8.46, "direct_absorption_at_589_nm_per_μm": 0, "efficiency_of_an_ideal_solar_cell_0.5_μm_thick_by_direct_absorption_percent": 0.0}, "structure": {"cell": {"a": 5.231, "c": 9.71}, "sites": [["K", "2b", 0, 0, 0.25], ["Sb", "2c", 0.5, 0.5, 0], ["F", "4i", 0.243, 0.243, 0], ["F", "8o", 0.3181, 0.3181, 0.3632]], "relaxed_in": "r²SCAN", "starting_structure": "a calculated one from the Materials Project"}, "ground_state": {"method": "r²SCAN", "program": "dft", "energy_above_hull_meV_per_atom": 0, "magnetic_order": "none"}, "notes_on_the_results": {"notes": ["Every transition is moved up by 1.47 eV, which makes the least direct gap 7.72 eV, as in HSE06. That is also its band gap.", "The transition across r²SCAN's least direct gap, at Γ, is forbidden or nearly so: its Kane energy 2|p|²/m is under 0.01 eV. The first transition at that point whose mean Kane energy is 1 eV or more lies 0.57 eV higher.", "Direct absorption that is under 1 per μm, but can still matter in a thick piece, begins at the least direct gap of 7.72 eV.", "Some polarisation reaches 1 per μm at 8.01 eV, and at 8.20 eV all of them do, a spread of 0.20 eV. By axis, it is first reached at 8.20 eV across c and 8.01 eV along c.", "Up to 15 eV, the mean ε₂, smoothed, has peaks of 1.3 at 9.3 eV, 2.9 at 12.0 eV, 1.6 at 13.4 eV and 1.9 at 14.5 eV."]}, "run_times": {"this_property": ["HSE06 single point with band energies (16 atoms, 18 k-points, bands at 5 k-points): 15 s on 16 vCPUs (AMD EPYC).", "r²SCAN single point with independent-particle optics, 2 runs (16 atoms, 64 k-points): 13 s (1 k-point for the optics, 37 empty bands) and 2.1 min (58 empty bands) on 4 vCPUs (AMD EPYC).", "Together these used 13 vCPU-minutes."]}}